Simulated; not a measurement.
{"formula": "Cr4InGeC2", "space_group": "P-6m2", "property": "magnetic ground state among collinear orders", "method": {"name": "r²SCAN", "program": "dft", "known_error": "On metals of V to Ni other than oxides and halides in our tests, it told rightly whether a magnet has a net moment or is an antiferromagnet in 82 of 96, made strong magnets' net moments 14% too large on average, and gave moments to 13 of 22 that have no magnetic order. Its competing phases and elements may have used any of our builds. Put on one zero, their energies agreed within 0.13 meV per atom in nine of ten, but about one magnetic run in fifty ended in another state."}, "notes": ["The moments are spins alone, and a site's is that within a sphere whose radius is about 0.4 of its atom's shortest bond.", "A label such as Cr1 counts that element's sites, in the structure's order.", "The polarisation is averaged over about 0.1 eV.", "Moments that are too large can reverse the polarisation's sign, as they do in iron.", "r²SCAN puts the magnetic metals Cr, Fe and Co too low in energy beside many of their compounds, so one that has been made can seem unstable, most of all where that element is among its competing phases.", "In our tests r²SCAN made most magnetic metals' net moments too large, a few by over half. A weak moment can be several times too large, and even a large one may not be real."], "caution": "Some of these results are doubtful; see the notes after them.", "structure": {"cell": {"a": 3.053, "c": 12.648}, "sites": [["Cr", "2g", 0, 0, 0.3422], ["Cr", "2h", "1/3", "2/3", 0.1834], ["In", "1a", 0, 0, 0], ["Ge", "1d", "1/3", "2/3", 0.5], ["C", "2i", "2/3", "1/3", 0.2618]], "relaxed_in": "r²SCAN", "starting_structure": "a calculated one from the Open Quantum Materials Database"}, "values": {"magnetic_order": "ferrimagnetic", "kind_of_order_is_decided_in_this_method": true, "net_moment_μB_per_formula_unit": 0.2, "magnetisation_T": 0.023, "site_moments_μB": {"Cr1": -1.99, "Cr2": 2.06, "In": -0.08, "Ge": 0.09}, "spin_polarisation_at_fermi_level_percent": 0, "list_of_orders": [{"order": "the ground state's order (spins opposed in all of the Cr1–Cr2 pairs at 2.64 Å, none of the Cr1–Cr1 pairs at 3.84 Å and none of the Cr2–Cr2 pairs at 4.65 Å)", "energy_meV_per_magnetic_atom": -77}, {"order": "spins opposed in all of the Cr1–Cr2 pairs at 2.64 Å, none of the Cr1–Cr1 pairs at 3.84 Å and all of the Cr2–Cr2 pairs at 4.65 Å", "energy_meV_per_magnetic_atom": -71}, {"order": "spins opposed in all of the Cr1–Cr2 pairs at 2.64 Å, all of the Cr1–Cr1 pairs at 3.84 Å and none of the Cr2–Cr2 pairs at 4.65 Å", "energy_meV_per_magnetic_atom": -53}, {"order": "parallel spins (0.5 to 1.9 μB on Cr)", "energy_meV_per_magnetic_atom": 0}]}, "ground_state": {"method": "r²SCAN", "program": "dft", "energy_above_hull_meV_per_atom": 2}, "notes_on_the_results": {"notes": ["By their coarse meshes of k-points, the list's energies can be several meV off.", "Spins are opposed in all of the Cr1–Cr2 pairs at 2.67 Å and in none of the Cr1–Cr1 pairs at 3.05 Å.", "This is the lowest state found from 24 collinear starts. The list's distances and energies, per Cr, are from rougher runs with fewer k-points, on the structure relaxed from parallel spins. With the two compared states relaxed and with the full k-points, this state lies 88 meV per Cr below parallel spins. The list leaves out further states, from −42 up."]}}